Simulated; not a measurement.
{"formula": "Sc4CoNi2Pt", "space_group": "R-3m", "property": "electron–phonon coupling and superconductivity", "method": {"name": "An attempt at harmonic phonons and their coupling to the electrons by linear response in r²SCAN, without spin–orbit coupling, and then at the isotropic Eliashberg equations, with an assumed μ* of 0.13, the conventional value (arXiv:cond-mat/9604124), which we take at the phonons' root mean square energy", "program": "dft", "known_error": "In our tests on 39 superconductors it gave 0.3 to 5.5 times the measured transition temperature, and typically 1.3 times, on 20 its λ was typically 1.5 times the value inferred from experiment, and a few metals that hardly superconduct, or don't, got transitions of up to 12 K."}, "notes": ["Spin–orbit coupling is left out, which may matter with Pt.", "The remaining notes are on the crystal's structure and ground state.", "r²SCAN puts the magnetic metals Cr, Fe and Co too low in energy beside many of their compounds, so one that has been made can seem unstable, most of all where that element is among its competing phases.", "r²SCAN can give a metal moments that are too large, or that the real one lacks, and can choose the wrong order."], "caution": "Some of these results are doubtful; see the notes after them.", "structure": {"cell": {"a": 4.509, "c": 22.136}, "sites": [["Sc", "6c", 0, 0, 0.1225], ["Sc", "6c", 0, 0, 0.3727], ["Co", "3a", 0, 0, 0], ["Ni", "6c", 0, 0, 0.2508], ["Pt", "3b", 0, 0, 0.5]], "relaxed_in": "r²SCAN", "starting_structure": "a calculated one from the Alexandria database"}, "values": {"electron_phonon_coupling_lambda": null, "superconducting_temperature_K": null}, "ground_state": {"method": "r²SCAN", "program": "dft", "energy_above_hull_meV_per_atom": 10, "magnetic_order": "antiferromagnetic"}, "notes_on_the_results": {"notes": ["No value is given. The ground state has moments, which a run in PBEsol didn't keep, and this calculation is of the crystal without them.", "The run's numbers follow all the same. They may be far off.", "The DFT code relaxed the crystal again in r²SCAN, where its volume is 1.6% smaller. Linear response gave its harmonic phonons and their coupling to the electrons, on a mesh that stands for a supercell 13 Å wide. The electrons' smearing of 0.4 eV, with which the phonons were calculated, can hide a weak charge-density wave. For the sums over the Fermi surface, the phonons and their coupling were interpolated onto a much denser mesh.", "Coupling: λ = 0.24, with 0.67 states per eV per atom at r²SCAN's Fermi level. The phonons that couple have a logarithmic mean of 13.8 meV and a root mean square of 18.1 meV, so λ⟨ω²⟩ = 80 meV². That product goes inversely as the mass of the atoms that move, so it weighs light atoms most, and compares the strength of scattering only between crystals of like masses. The highest phonon is 37.0 meV.", "Phonons under 13.9 meV give half of λ. By wavevector, the 43% of the zone that couples most strongly gives half. The three lowest of the 24 branches give 27%. By the atoms that move, Sc gives 0.09, Co gives 0.03, Ni gives 0.08 and Pt gives 0.05.", "Transition: the isotropic Eliashberg equations give none down to 0.1 K with an assumed repulsion of μ* = 0.13, or even 0.10.", "The coupling makes the electrons 1 + λ = 1.24 times as heavy, and with that their heat capacity over the temperature is γ = 15.84 mJ/(mol K²) per formula unit. The bands alone give a plasma energy of E = 5.4 eV and a Fermi speed of v = 0.52 × 10⁶ m/s, in the mean over directions. With no isotropic transition, no gap, penetration depth or coherence length is given.", "With an eighth of the points on the mesh for the Fermi surface, λ comes out 2% lower. The full mesh's density of states is within 3% of the converged one. The phonons' own mesh wasn't refined. At q = (0, 0, 1.5) and q = (0.5, 0, 0.5) in the reciprocal axes of the cell that is given, where a distortion would double the primitive cell, the phonons are merely interpolated, so an instability there could be missed."]}, "run_times": {"this_property": ["r²SCAN single point, 2 runs (8 atoms): 6 s (64 k-points) and 22 s (864 k-points) on 4 vCPUs (Intel Xeon).", "r²SCAN relaxation (8 atoms, 256 k-points, 5 steps): 22 s on 4 vCPUs (Intel Xeon).", "r²SCAN DFPT electron–phonon coupling with its ground state, Boltzmann resistivity and Eliashberg equations (8 atoms, 432 k-points, 16-point q-mesh, 8,192-point fine k- and q-mesh): 15 min on 60 vCPUs (Intel Xeon).", "Together these used 15 vCPU-hours."]}}